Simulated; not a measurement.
{"formula": "La3BiTe2", "space_group": "Immm", "property": "optical response and colour of a metal", "method": {"name": "r²SCAN+rVV10", "program": "dft", "known_error": "In our tests on 21 metals, its reflectance near 633 nm missed the measured one by 4 percentage points in the median, but by 19 to 28 in copper, TiN and AuAl₂, and in an earlier test by 38 in VN."}, "notes": ["The spectrum is that of independent particles, without local fields or spin–orbit coupling. The free electrons' damping isn't calculated, but taken as 0.1 eV. The transitions between bands are smeared by 0.1 eV, and their lifetimes, which would smooth peaks and dips, are left out.", "A reflectance is a flat surface's at normal incidence, and the colour is that of its mirror reflection in daylight. They and ε are means over polarisations. The film is free-standing and has that mean ε, and the sunlight is AM1.5G. The sphere is far smaller than the wavelength, and a value for a range is a mean over photon energy.", "r²SCAN+rVV10 misplaces the f levels of La, so the transitions from or to them are unreliable.", "The lowest plasmon is taken as the first energy at which ε₁ rises through zero with an ε₂ under 2, or under 5 if that zero is sharp. The strongest peak of energy loss can lie far higher. Over 8 eV ε₁ often grazes zero, so the plasmon can be many eV wide, and another zero could have counted. Its energy hasn't been tested against measurement."], "structure": {"cell": {"a": 4.622, "b": 6.52, "c": 13.786}, "sites": [["La", "2a", 0, 0, 0], ["La", "4i", 0, 0, 0.3337], ["Bi", "2d", 0.5, 0, 0.5], ["Te", "4j", 0.5, 0, 0.1667]], "relaxed_in": "r²SCAN+rVV10", "starting_structure": "a calculated one from the Alexandria database"}, "values": {"unscreened_plasma_energy_of_free_electrons_eV": 4.15, "least_unscreened_plasma_energy_over_polarisations_eV": 3.96, "polarisation_of_plasmon_and_onset": "none, as they are those of the mean ε", "lowest_plasmon_eV": 10.45, "interband_onset_eV": null, "reflectance_percent": {"450 nm": 30, "550 nm": 26, "633 nm": 26, "650 nm": 26}, "permittivity_at_633_nm": {"ε1": 5.9, "ε2": 5.5}, "interband_ε2": {"0.5 eV": 3.9, "0.75 eV": 1.3, "1 eV": 0.91, "1.25 eV": 1.4, "1.5 eV": 1.9, "2 eV": 5.4, "3 eV": 7.2, "5 eV": 10}, "colour_CIELAB": {"L*": 58, "a*": 2, "b*": -5, "C*": 5}, "sunlight_absorbed_by_an_opaque_piece_percent": 61, "daylight_through_a_10_nm_film_percent": 56, "width_of_hyperbolic_range_eV": 0.0, "absorption_of_a_small_sphere_in_water_um2_per_um3": {"400 to 700 nm": 12, "700 to 1350 nm": 18}, "mean_interband_ε2_from_800_to_2500_nm": 1.5}, "ground_state": {"method": "r²SCAN+rVV10", "program": "dft", "energy_above_hull_meV_per_atom": 0, "magnetic_order": "none"}, "notes_on_the_results": {"notes": ["The free electrons' plasma energy is 4.15 eV (4.2 along a, 4.3 along b and 4.0 along c). The mean ε₁ first rises through zero at 1.34 eV, but with an ε₂ of 2.4 that is too damped to count as a plasmon. With such a loss a zero counts only if its width is under a fifth of its energy, and this one's width is 0.30 eV, which depends on the assumed damping. The lowest zero that is sharp, or has little loss, is the plasmon at 10.45 eV.", "Up to 8 eV, the mean ε₂ of the transitions between bands has a local peak of 10 at 5.0 eV. It is already over 1 at 0.3 eV, the lowest energy that is looked at, so no onset is given. But it falls under 1 higher up. Counting only energies below 5 eV, it stays there longest from 0.87 eV, and that stretch ends at 1.10 eV. A clear window, in which it stays under 1 just above the plasmon, is looked for only where the plasmon lies under 5 eV.", "At 633 nm, depending on the polarisation, it reflects 29% along a, 25% along b and 25% along c, a contrast of 3 points by the unrounded values.", "Between 0.5 and 5 eV, a small sphere of it in water absorbs with its most prominent peak at 1.17 eV, where its cross-section for each volume is 56 μm² per μm³ and ε is −3.4 + 2.1i for the polarisation that absorbs most. The sphere's plasmon needs ε₁ near −3.5 and a small ε₂.", "From 5.60 eV to 5.76 eV, ε₁ is negative for one polarisation and positive for another, and that is the widest of several such stretches. But to count as hyperbolic it has to be larger in size than ε₂ in both, and no such range is 0.05 eV wide. Within that stretch it comes nearest at 5.68 eV, where ε is −0.65 + 7.4i along a, −0.43 + 7.3i along b and 0.17 + 7.7i along c."]}, "run_times": {"this_property": ["r²SCAN+rVV10 single point with independent-particle optics (6 atoms, 320 k-points, 160-point k-mesh for the optics, 134 bands, k·p interpolation between the k-points): 1.7 min on 4 vCPUs (AMD EPYC)."]}}